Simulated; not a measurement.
{"step": "CNH2* → NH2* + C*", "face": "Ti₅Si₃(0001)", "about": "Part of a network of reactions for the thermal atomic layer deposition of Ti5Si3 on itself. The slab was cut from the crystal at rev-vdW-DF2's lattice (a = 7.444, c = 5.105 Å), and is 7.7 Å thick, with its lowest 53% of atoms held and Si and Ti outermost. In rev-vdW-DF2 it had the lowest surface energy of 13 endings of 3 low-index faces that aren't polar, each in its smallest cell, at chemical potentials midway between those of the film's equilibria with its two neighbouring solids. It's a magnet in rev-vdW-DF2, with up to 0.3 μB on an atom, and the learned potentials that proposed its structures take no spin. In rev-vdW-DF2's tests of this slab with Cl, CO and an adatom, a finer k-mesh than the energies' moved an energy of adsorption by up to 0.005 eV (0.2%), and more held layers by 0.08 eV (3.8%), where the percentages are of those energies' mean size. The moments lie in the slab's held underside, and the calculated crystal has none. They vary by a few μB a cell with the method and the k-mesh, at little cost in energy. r²SCAN+rVV10 would make the clean slab a stronger magnet, and 10 meV an atom lower than without spin, but that state isn't used.", "method": "Plane-wave PAW DFT in our DFT code. rev-vdW-DF2 made the structures and vibrations, from starts that learned potentials proposed, and r²SCAN+rVV10, optB88-vdW and RPBE are single points on those structures. optB88-vdW is close kin to rev-vdW-DF2, so their agreement shows little, and RPBE has no dispersion, so it binds large fragments too weakly. A star marks what is adsorbed. Each fragment is alone in its cell on a clean face, where a film that grows is crowded and rough. Energies are electronic, with no zero-point energy unless they say so. The slab is Ti54Si36, with its lowest 48 atoms held, in a cell of 1.44 nm² by 22.5 Å, with a dipole correction. Its k-mesh is 2×2 shifted for structures and 3×3 shifted for energies, which are extrapolated from a Gaussian smearing of 0.2 eV. Each energy had a search for lower electronic states. rev-vdW-DF2's also tested for a magnet, and the other methods have spin only where it found one. Wavenumbers are with the slab held still, so by the reduced mass the stretch of a bond to one of its atoms is too low, by up to about half where that atom is much the lighter. Reactants and products are each at their lowest found, and apart, from runs that aren't among those timed here. Atoms count as bonded within 1.22 times the sum of their covalent radii plus 0.1 Å, and hollows of different stacking aren't told apart.", "search": "The learned potential PET-MAD began 18 scans and 40 guesses with the bonds half made, and refined the lowest, which it also tried at 24 other places. Another learned potential climbed from 32 copies of the lowest tops. DFT tried 2 of the lowest paths, and a lower one may exist. Moves between sites and conformers are taken to be faster than the step. One calculator jumped between all these structures, which is the likely cause of any warning on its trajectory's energy.", "known_errors": ["Against 15 barriers of small molecules on Ru, Rh, Ir and NiAl, derived from measurements (three are those of functionals that match molecular beams, one of them RPBE), the mean absolute error was 0.41 eV (46% of the mean size) in rev-vdW-DF2, 0.50 (55%) in r²SCAN+rVV10, 0.35 (39%) in optB88-vdW and 0.16 (18%) in RPBE. On average rev-vdW-DF2 put the 7 from the gas 0.56 eV (77%) too low, the 5 splittings on the surface 0.29 eV (31%) too low and the 3 recombinations 0.28 eV (22%) too high. In rev-vdW-DF2, 29 differences between them of over 0.2 eV (0.87 on average) were 58% off, and 86% had the right sign. So rev-vdW-DF2 missed our pass mark (0.2 eV and 25%, with differences under 50% off and 85% right in sign). RPBE met it. Trends between faces are barely tested. No measured case had a halogen, a precursor or a large ligand, or was on Mo or a silicide.", "A random 162 steps were searched again on PET-MAD alone, about three times as hard and from another seed. In rev-vdW-DF2 its top was over 0.1 eV lower (about 14% of a typical barrier) in 24, and that much higher in 11. Only 10 of the lower ones were converged saddles that lead to the products, and those were at most 0.5 eV lower.", "As a test of the program alone, VASP made r²SCAN+rVV10 single points on the same structures for 1099 steps of smaller fragments without spin. Its barriers differed from our DFT code's by a mean 0.004 eV (0.6% of their mean size), and by at most 0.03."], "outcome": "The top is a saddle that was converged on DFT's forces, with a negative curvature along its mode. DFT relaxations from its two sides gave the structures before and after it. Those could stop at 0.05 eV/Å, so either may be a shelf and no true minimum.", "reaction_energy_eV": {"rev-vdW-DF2": -3.23, "r²SCAN+rVV10": -3.36, "optB88-vdW": -3.23, "RPBE": -2.84, "range": "0.52 eV, 16% of their mean size (0.13 eV without RPBE)", "signs": "agree"}, "in_rev-vdW-DF2": {"apart": {"CNH2*": "C to 3 Ti; N to 1 Ti", "C*": "C to 6 Ti", "NH2*": "N to 3 Ti"}, "along_the_path": {"before": {"parting_C1–N2_Å": 1.43, "bonded": "C to 3 Ti; N to 1 Ti"}, "top": {"eV_against_the_top_on_the_structures_mesh": 0.0, "parting_C1–N2_Å": 2.18, "bonded": "C to 3 Ti; N to 1 Ti"}, "after": {"eV_against_the_top_on_the_structures_mesh": -1.06, "parting_C1–N2_Å": 3.42, "bonded": "C to 3 Ti; N to 1 Si and 1 Ti"}}, "at_the_top": {"bonds_to_the_slab_Å": {"C1–Ti(s)": [1.96, 1.96, 2.11], "N2–Ti(s)": [1.97]}, "own_bonds_Å": {"N2–H3": 1.02, "N2–H4": 1.02}, "bader_charge_e": "not given, as its basins were doubtful", "work_function_eV": {"clean": 4.54, "with_it": 4.39}, "d_band_centre_of_the_bonded_atoms_when_clean_eV": 0.95, "moment_of_the_cell_μB": {"clean": 2.07, "with_it": 0.59}, "largest_move_of_a_slab_atom_Å": 0.32, "wavenumbers_cm-1": "328i 137 269 272 364 487 511 575 610 1475 3399 3495", "structure_Å": "C1 0.00 0.00 0.86; N2 0.00 -1.81 2.07; H3 -0.83 -1.65 2.64; H4 0.83 -1.66 2.64; Ti(s) 0.00 -1.97 0.10; Ti(s) -1.54 0.70 -0.13; Ti(s) 1.54 0.70 -0.13"}}, "doubts": ["Some of these results are doubtful; see the notes after them."], "notes_on_the_results": {"doubts": ["CNH2* has no spin in r²SCAN+rVV10, which would make the slab a stronger magnet. Its energy includes rev-vdW-DF2's change with spin less the clean slab's, of -0.01 eV.", "CNH2* had the program's warning on its electronic state: unconfirmed state.", "C* has no spin in r²SCAN+rVV10, which would make the slab a stronger magnet. Its energy includes rev-vdW-DF2's change with spin less the clean slab's, of 0.00 eV.", "C* had the program's warning on its electronic state: unconfirmed state.", "C* has an atom of C sunk below the slab's outer ones, and lies 2.29 eV in rev-vdW-DF2 under its lowest pose without that. Sites under a face weren't sought, so another face's or fragment's may have been missed.", "NH2* has no spin in r²SCAN+rVV10, which would make the slab a stronger magnet. Its energy includes rev-vdW-DF2's change with spin less the clean slab's, of -0.04 eV.", "NH2* had the program's warning on its electronic state: unconfirmed state.", "The top has no spin in r²SCAN+rVV10, which would make the slab a stronger magnet. Its energy includes rev-vdW-DF2's change with spin less the clean slab's, of -0.01 eV.", "The top had the program's warning on its electronic state: unconfirmed state."]}, "run_times": ["a search for a fragment's poses with the learned potential PET-MAD (94 atoms): 415 s on 16 vCPUs (AMD EPYC).", "a search for a step's saddles with the learned potential PET-MAD (94 atoms): 1,382 s on 16 vCPUs (Intel Xeon).", "rev-vdW-DF2 search for a saddle and its ends in our DFT code, with the learned potential PET-MAD choosing the steps, 2 runs (94 atoms): 1,393 to 5,860 s each on 16 vCPUs (AMD EPYC, Intel Xeon).", "rev-vdW-DF2 relaxation of a slab in our DFT code (90 atoms): 360 s on 16 vCPUs (AMD EPYC).", "rev-vdW-DF2 single point on a slab in our DFT code, with a search for lower electronic states, 5 runs (90 to 94 atoms): 65 to 2,087 s each on 16 vCPUs (AMD EPYC, Intel Xeon).", "r²SCAN+rVV10 single point on a slab in our DFT code, with a search for lower electronic states, 2 runs (90 to 94 atoms): 187 to 437 s each on 16 vCPUs (AMD EPYC).", "optB88-vdW single point on a slab in our DFT code, with a search for lower electronic states, 2 runs (90 to 94 atoms): 1,603 to 1,826 s each on 16 vCPUs (Intel Xeon).", "RPBE single point on a slab in our DFT code, with a search for lower electronic states, 2 runs (90 to 94 atoms): 799 to 1,980 s each on 16 vCPUs (AMD EPYC).", "searches for saddles and their ends with a learned potential, and not DFT (94 atoms): 43 s on one shared H100.", "rev-vdW-DF2 force constants of an adsorbate by finite differences in our DFT code (94 atoms): 2,326 s on 16 vCPUs (Intel Xeon)."]}